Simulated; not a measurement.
{"material": "amorphous Al₅₃Hf₂₉Si₁₈ oxide", "nominal_atomic_percent": {"Al": 19.38, "Hf": 10.6, "O": 63.44, "Si": 6.58}, "how_its_cells_were_made": "The learned potential PET-MAD-S 1.6 cooled 6 melts of about 103 atoms (starting temperature 3900 to 4400 K) at 86 to 98 K/ps, with its pressure corrected to DFT's, to 45% of their starting temperature, and then to 300 K in a few ps. VASP, in r²SCAN+rVV10 without spin, then relaxed each glass's atoms and volume at 0 K. Springs kept the hot anions from pairing. So fast a quench leaves more disorder than a real glass has, and the composition may really crystallise or unmix.", "cell": "Number 3 of 6. One cell's values scatter about the glass's.", "atoms_in_the_cell": {"Al": 20, "Hf": 11, "O": 66, "Si": 7}, "structure": {"method": "A learned potential's quench, last relaxed in r²SCAN+rVV10 by our DFT code.", "cubic_cell_side_angstrom": 10.677, "positions_angstrom": {"Al": [[2.7, 1.07, 10.36], [7.04, 9.03, 7.04], [10.33, 0.82, 3.43], [1.8, 3.09, 3.08], [3.55, 5.35, 1.85], [4.07, 2.98, 0.61], [1.86, 8.66, 3.88], [3.59, 6.16, 4.48], [9.35, 8.02, 9.92], [7.06, 3.24, 6.0], [7.23, 3.71, 0.75], [0.84, 5.76, 4.56], [2.57, 9.01, 0.86], [5.23, 0.61, 5.49], [6.18, 4.6, 3.06], [1.81, 10.37, 7.84], [10.55, 5.05, 9.43], [8.12, 1.02, 6.79], [3.75, 0.53, 2.74], [2.46, 5.35, 7.39]], "Hf": [[8.29, 6.7, 2.57], [2.02, 0.75, 5.25], [4.07, 6.06, 9.86], [9.8, 8.76, 5.34], [9.04, 5.93, 7.23], [3.64, 2.62, 8.05], [4.06, 8.32, 6.45], [8.2, 9.69, 2.06], [0.88, 6.52, 1.51], [0.12, 3.29, 6.18], [6.93, 1.64, 3.15]], "O": [[1.96, 3.56, 7.13], [2.91, 3.67, 1.88], [10.59, 4.3, 0.35], [1.26, 5.96, 8.67], [0.35, 2.33, 2.28], [2.19, 6.0, 3.09], [6.55, 8.39, 2.45], [7.83, 8.42, 8.82], [9.95, 7.6, 6.91], [9.66, 9.79, 10.15], [8.62, 2.85, 1.49], [7.28, 5.01, 6.42], [5.23, 0.72, 3.7], [8.74, 7.86, 0.98], [2.38, 5.78, 0.5], [4.57, 5.19, 3.36], [7.23, 5.22, 1.68], [7.0, 0.41, 1.57], [5.0, 6.44, 5.79], [8.77, 2.6, 6.35], [3.85, 1.42, 6.25], [5.93, 8.86, 0.02], [5.86, 3.05, 7.42], [10.46, 1.63, 10.57], [4.67, 4.64, 0.42], [6.78, 1.4, 5.62], [4.49, 7.0, 1.33], [0.64, 7.56, 4.61], [2.81, 1.85, 3.72], [9.25, 6.28, 9.27], [5.96, 3.04, 1.87], [7.45, 7.47, 6.25], [2.93, 8.05, 10.11], [3.07, 7.18, 7.9], [0.42, 10.04, 4.43], [1.06, 8.94, 8.43], [5.09, 2.24, 9.65], [10.05, 4.22, 7.98], [8.58, 0.53, 3.61], [1.06, 4.01, 4.36], [2.74, 10.18, 3.74], [0.26, 1.76, 4.78], [0.97, 0.99, 7.05], [10.14, 5.22, 5.69], [1.55, 8.34, 2.11], [7.33, 1.13, 8.36], [4.08, 9.51, 1.68], [5.62, 9.62, 5.91], [2.64, 9.7, 6.4], [6.98, 6.05, 4.05], [2.7, 2.76, 9.95], [8.45, 10.0, 6.49], [3.69, 1.27, 1.12], [10.2, 10.51, 1.87], [3.82, 4.71, 8.36], [0.46, 7.5, 10.39], [3.4, 7.91, 4.54], [5.96, 6.53, 9.49], [7.37, 3.48, 9.73], [5.54, 8.64, 8.04], [8.75, 8.39, 3.7], [1.59, 10.45, 0.27], [10.09, 5.92, 2.79], [3.06, 0.52, 8.76], [2.37, 5.76, 5.69], [6.81, 3.46, 4.24]], "Si": [[10.16, 2.84, 0.98], [1.67, 7.6, 9.07], [10.6, 0.05, 0.3], [6.33, 8.08, 9.35], [6.59, 6.26, 5.6], [6.5, 2.44, 8.85], [5.28, 8.4, 1.45]]}}, "density": {"method": "The volume that VASP's r²SCAN+rVV10 gave after the learned potential's quench.", "known_error": "It was 4% from the measured density (root mean square) in 45 oxide glasses and dense films.", "g_per_cm3": 5.12}, "thermal_conductivity": {"method": "Calculated by the harmonic theory of Allen and Feldman, in r²SCAN+rVV10 without spin, by our plane-wave PAW DFT code. That relaxed the cell's atoms again at its volume, to 0.003 eV/Å, and found its force constants by perturbation theory, at 500 eV and Γ. They were interpolated to 4×4×4 wavevectors, with the long-ranged forces of the Born charges. A mode's diffusivity sums its couplings to the others by the heat flux, and we gave that sum's delta function a Gaussian's standard deviation of 1.4 meV, which is four spacings of the lower half of the modes. The modes have Bose–Einstein statistics, and the structure is frozen at every temperature. Anharmonicity, the long free paths of sound waves, any electrons' heat and a film's interfaces are left out.", "known_error": "It usually reads low, and it failed its check on films. For about 55 bulk oxide glasses at room temperature, it gave a median 0.8 of the measured value, and 0.65 to 1.1 for eight in ten. About a quarter of those were measured as diffusivities, which we multiplied by our own heat capacities. For 19 oxide and nitride films the median was 0.8 too, but that range was 0.5 to 1.6, and it predicted the changes between one laboratory's films no better than assuming none. In–Zn and In–Ga–Zn oxides read 0.45 to 0.75, and no oxide of Hf or Zr could be checked. Other temperatures are nearly unchecked, and the cold values can be much lower still, as Si₃N₄'s was at 100 K.", "at_300_k_w_per_m_k": 0.903, "along_x_y_and_z_at_300_k_w_per_m_k": [0.782, 0.989, 0.939], "by_temperature_w_per_m_k": {"100 K": 0.362, "150 K": 0.553, "200 K": 0.704, "250 K": 0.818, "300 K": 0.903, "400 K": 1.01, "500 K": 1.08, "600 K": 1.12}}, "dielectric_response": {"method": "Perturbation theory in r²SCAN+rVV10 by our DFT code, on a shifted 2×2×2 mesh, with the ions' part from the harmonic modes at Γ. One soft mode can dominate that part in a cell.", "known_error": "These weren't themselves checked against measurements. In 356 oxide cells both constants were a median 2% above those of a method in VASP, whose static constant erred by about 25% against measured oxides. That one was 1.6 to 1.8 times too high for five of nine films with much La or Zr, and only 0.4 to 0.6 of the four highest measured constants, those of Nb₂O₅, SrTa₂O₆, LaLuO₃ and a bismuth borate.", "electronic_dielectric_constant": 3.17, "static_dielectric_constant": 11.0, "mean_born_charges_e": {"Al": 2.88, "Hf": 4.59, "O": -1.98, "Si": 3.27}}, "run_times": ["r²SCAN+rVV10 relaxation, perturbation theory with a field and Allen–Feldman sums in our DFT code (104 atoms): 536 s on 16 vCPUs (AMD EPYC)."]}